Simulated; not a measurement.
{"formula": "Mg2Pd2Zn", "space_group": "Immm", "property": "Bader charges", "method": {"name": "r²SCAN, with Bader's analysis of the density", "program": "our DFT code", "known_error": "In our tests on over 100 crystals, our DFT code's and VASP's mean charges of an element differed by 0.01 e in the median, and by about 0.3 e at most, in perchlorates, where our DFT code's match a calculation with all the electrons."}, "notes": ["A Bader charge is not an oxidation state: in a salt it's usually smaller, and in an alloy it also counts how the atoms share the space.", "Our own script averages the atoms' charges, and gives any maximum of the density on a bond between two like atoms of a non-metal or metalloid to those atoms.", "Electrons between the atoms, as in an electride, count as an atom's unless the density has a maximum there."], "values": {"mean_charges_e": {"Mg": 1.56, "Pd": -1.58, "Zn": 0.05}, "mean_basin_volumes_Å3": {"Mg": 6.5, "Pd": 27.8, "Zn": 16.7}}, "structure": {"cell": {"a": 4.019, "b": 5.627, "c": 7.549}, "sites": [["Mg", "4i", 0, 0, 0.3031], ["Pd", "4g", 0, 0.2629, 0], ["Zn", "2b", 0, 0.5, 0.5]], "relaxed_in": "r²SCAN", "starting_structure": "a calculated one from the Alexandria database"}, "ground_state": {"method": "r²SCAN", "program": "our DFT code", "energy_above_hull_meV_per_atom": 61, "magnetic_order": "none"}, "run_times": {"this_property": ["Our DFT code, r²SCAN single point with Bader charges (5 atoms, 1,152 k-points): 17 s on 4 vCPUs (AMD EPYC)."]}}